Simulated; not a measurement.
{"property": "adsorption energy", "adsorbate": "HfCp2Me2", "adsorbate_name": "bis(cyclopentadienyl)dimethylhafnium", "adsorbate_formula": "C12H16Hf", "surface": "amorphous SiO₂ with 4.1 OH per nm²", "series": ["Adsorption of compounds of Hf on amorphous SiO₂ with 4.1 OH per nm², changing the ligands", "Adsorption of HfCp2Me2 on hydroxylated amorphous oxides, changing the oxide", "Adsorption of HfCp2Me2 on the metals, nitrides and oxides that meet in selective deposition, changing the surface", "Adsorption of HfCp2Me2 on amorphous SiO₂, changing how the surface is ended"], "definition": "The energy of the slab with one adsorbate, less those of the relaxed clean slab and the free adsorbate, so that a negative one means binding. It has no zero-point, thermal or spin–orbit term.", "method": "Plane-wave PAW DFT, with a dipole correction and Gaussian smearing of 0.01 eV, extrapolated to none. r²SCAN+rVV10 relaxed the slabs at a cutoff of 570 eV with the Γ point. rev-vdW-DF2, RPBE-D3, HSE06-D3 and ωB97M-V are self-consistent single points on those structures, at 510 eV (570 for ωB97M-V). D3 is the dftd3 library's, with zero damping for RPBE and Becke–Johnson damping for HSE06. The free adsorbate is in a box, at Γ, relaxed from a conformer that the learned potential OrbMol chose. The DFT code's cutoffs are the middle of a smooth edge, and its single points have its search for lower electronic states. The slab's runs have no spin, and that with the adsorbate was tested for a magnetic state.", "slab": "The slab was cut from a glass that the learned potential PET-MAD-S 1.6 quenched from the melt, and that r²SCAN+rVV10 relaxed to zero stress. Its lower part is held, and the cut bonds there are capped with H or OH. That potential chose which silanols to condense, and annealed the top, and r²SCAN+rVV10 then chose among several forms. Its cell has 60 O, 29 Si and 12 H, and one adsorbate on one side, which is 0.69 per nm².", "search": "The learned potential PET-MAD with D3 and another learned potential proposed poses from 240 starts and 48 further moves. DFT took a few steps in 14 trials, and went on to relax 2. The search was for the whole molecule, and didn't look for its reactions, whose products may lie much lower. A further search with PET-MAD, from 80 more starts, let the molecule's ligands slip on its metal, and DFT's trials include its best whole poses. Starts were put in contact, so a barrier may lie between the gas and a structure here.", "known_errors": "Against 14 measured energies of small molecules on hydroxylated silica, r²SCAN+rVV10 failed our check. It missed them by 0.51 eV on average (95% of their mean), mostly binding too strongly, and changes between like cases by 0.30 eV (326%). The other methods' errors in the energies were 83% in rev-vdW-DF2, 78% in RPBE-D3, 101% in HSE06-D3 and 93% in ωB97M-V. All but one of those cases set a powder against the best site of a small patch of glass, which has deep hollows and strained Si. They leave out additions across a Si–O bond, by a rule made after the first results. On quartz, the one crystal, r²SCAN+rVV10's error was 5%. None of those adsorbates had Hf. In 76 adsorptions of molecules on silicon and, less often, its oxide and nitride, mostly weak ones, the mean differences from our values corrected to CCSD(T) were 8% (0.05 eV) for r²SCAN+rVV10, 10% for rev-vdW-DF2, 12% for ωB97M-V, 15% for RPBE-D3 and 17% for HSE06-D3. In 70 random cases, two searches that were at least as thorough as this one differed by over 0.05 eV in five (by up to 1.2 eV, or about 50%), and in a sixth only one of them found a minimum with the molecule whole. So a lower structure is missed in a few per cent or more. In 25 cases, 1.3 to 2 times the area moved the energy by 0.02 eV on average (1%), and 0.19 at most. In 27 cases on nine crystalline faces, a slab half as thick again moved it by 0.01 eV on average (1%) and 0.08 at most, but on rutile TiO₂(110) the thickness moved it by up to 0.3 eV (12%). ", "notes": ["This is one patch of 1.5 nm² of one glass, whose sites differ from each other and from other patches'. It has strained small rings, and hollows about 5 Å deep.", "Relaxed again without the adsorbate, the slab ended 0.02 eV below its first form in r²SCAN+rVV10, and the energies count from that lower one.", "The energies here count from a higher, metastable form."], "adsorption_energy_eV": {"r²SCAN+rVV10": -1.18, "rev-vdW-DF2": -1.06, "RPBE-D3": -1.12, "HSE06-D3": -1.33, "ωB97M-V": -1.26}, "agreement": "The 5 functionals agree on the sign. They span 0.27 eV, or 23% of r²SCAN+rVV10's value.", "log10_of_the_desorption_rate_per_s": {"about": "Only an estimate, which takes the binding energy for the barrier. Its prefactor of 1e16 per second is assumed, and could be off by two or three powers of ten. Each 0.1 eV of error in the energy is about another, and r²SCAN+rVV10 mostly binds too strongly, so the true rate is probably higher, and may lie outside the range. A reaction may come first.", "150 °C": {"r²SCAN+rVV10": 2, "range_over_the_functionals": [0, 3]}, "300 °C": {"r²SCAN+rVV10": 6, "range_over_the_functionals": [4, 7]}}, "in_r²SCAN+rVV10": {"geometry": {"about": "A bond here is a distance within 0.4 Å of the sum of two covalent radii, or 0.3 Å with H.", "binding": "No atom of it is within bonding distance of the surface, and it has no ordinary hydrogen bond.", "pair_that_comes_nearest_to_a_bond_ang": {"adsorbate C to surface H": 2.1}, "height_of_its_lowest_C_over_the_outermost_O_ang": -1.12, "its_most_changed_bonds_free_and_adsorbed_ang": {"Hf–C": [[2.496, 2.468], [2.242, 2.267], [2.493, 2.515], [2.493, 2.471]]}, "largest_move_in_the_slab_but_for_H_ang": {"O": 0.21}, "shortest_distance_to_its_periodic_images_ang": 6.06}, "parts_of_the_energy_eV": {"straining_the_slab": 0.1, "straining_the_adsorbate": 0.08, "between_its_periodic_images_without_the_slab": -0.01, "joining_the_two_in_those_shapes": -1.35}, "rVV10's_term_within_the_whole_eV": -0.66, "bader_charges_e": {"net_on_the_adsorbate's_atoms": 0.06}, "dipole_of_the_free_adsorbate_debye": 1.79, "shift_of_the_vacuum_level_on_adsorption_eV": -0.06, "other_relaxed_structures": [{"binding": "No atom of it is within bonding distance of the surface, and it has no ordinary hydrogen bond.", "energy_from_the_same_zero_eV": -1.02}], "structure": {"about": "In Å, from the slab's nearest atom, with z along the outward normal.", "cell_ang": [[12.048, 0.0, 0.0], [-0.184, 12.041, 0.0], [0.0, 0.0, 32.0]], "adsorbate": ["Hf -3.05 1.09 0.31", "C -3.01 3.59 0.04", "C -4.22 3.24 0.68", "C -3.89 2.72 1.96", "C -2.48 2.77 2.10", "C -1.94 3.29 0.91", "H -2.91 3.98 -0.97", "H -5.21 3.34 0.28", "H -4.59 2.38 2.71", "H -1.92 2.44 2.96", "H -0.89 3.42 0.68", "C -5.40 0.23 0.54", "C -5.12 0.31 -0.85", "C -4.12 -0.66 -1.14", "C -3.79 -1.32 0.06", "C -4.58 -0.77 1.10", "H -6.11 0.85 1.07", "H -5.57 0.99 -1.54", "H -3.68 -0.84 -2.11", "H -3.06 -2.11 0.16", "H -4.55 -1.06 2.14", "C -1.45 0.02 1.51", "H -0.56 0.59 1.77", "H -1.16 -0.98 1.16", "H -1.94 -0.17 2.48", "C -1.99 1.34 -1.65", "H -2.68 1.81 -2.36", "H -1.69 0.39 -2.11", "H -1.12 1.99 -1.59"], "nearest_atoms_of_the_slab": ["H 0.00 0.00 0.00", "H -6.75 -1.29 -0.71", "O -7.38 2.57 -0.78", "O -4.61 -0.91 -4.46", "O -6.46 4.98 -1.26", "O 0.63 -0.08 -3.14", "O 0.51 4.45 -1.28", "O -4.62 4.35 -2.94", "H 1.37 1.49 -0.89", "O -4.90 1.75 -4.01", "O -3.63 -3.24 -3.40", "O 0.82 -0.02 -0.52", "O -0.30 -2.10 -1.71", "Si 0.88 -1.00 -1.81", "O -1.83 -4.15 -1.72", "H -8.26 2.17 -0.65", "Si -4.57 -2.54 -4.53", "Si -7.46 3.81 -1.82", "O -4.28 6.67 -1.78", "O 1.97 2.24 -1.08", "H 0.42 5.39 -1.50", "O -7.28 -2.07 -0.91", "Si 1.67 3.56 -1.96", "O -6.92 3.34 -3.31", "Si -5.41 5.64 -2.30", "Si -5.41 3.30 -3.91", "O 1.36 3.18 -3.52", "O -7.88 -0.99 -3.26"]}}, "orbital_levels_from_the_vacuum_eV": {"about": "A thin slab's edges differ from a thick crystal's, and may be those of either face. An empty level within 1.2 eV of the vacuum is left out.", "r²SCAN+rVV10": {"free_adsorbate": {"highest_filled": -5.95, "lowest_empty": -1.53}, "clean_slab_on_the_mesh": {"highest_filled": -7.92, "lowest_empty": -1.73}, "with_the_adsorbate_on_the_mesh": {"highest_filled": -6.12, "lowest_empty": -1.79, "shares_of_those_on_the_adsorbate": [0.99, 0.97]}}, "HSE06": {"free_adsorbate": {"highest_filled": -6.48}, "clean_slab_on_the_mesh": {"highest_filled": -8.86, "lowest_empty": -1.55}, "with_the_adsorbate_on_the_mesh": {"highest_filled": -6.56, "lowest_empty": -1.42, "shares_of_those_on_the_adsorbate": [0.99, 0.18]}}}, "runs_below": "They are those on the slab with its adsorbate, and any that ran out of memory. The references' had like inputs, and are left out with their warnings. The first steps were stopped after six on purpose, which the DFT code can call a failure.", "run_times": ["relaxations with a learned potential, and not DFT (130 atoms): 75 s on one shared H100.", "search for poses with the learned potential PET-MAD-S 1.6.0 and D3, 2 runs (130 atoms): 1,857 to 1,933 s each on 16 vCPUs (AMD EPYC, Intel Xeon).", "r²SCAN+rVV10 first steps from several poses in the DFT code, 4 runs (130 atoms): 203 to 1,138 s each on 8 vCPUs (AMD EPYC, Intel Xeon).", "r²SCAN+rVV10 relaxation, 2 runs (130 atoms): 354 to 476 s each on 8 vCPUs (AMD EPYC).", "run in the DFT code that needed more memory: 245 s on 8 vCPUs (AMD EPYC).", "r²SCAN+rVV10 single point (130 atoms): 170 s on 16 vCPUs (AMD EPYC).", "r²SCAN+rVV10 single point (130 atoms): 202 s on 8 vCPUs (AMD EPYC).", "rev-vdW-DF2 and RPBE single points (130 atoms): 58 s on 8 vCPUs (AMD EPYC).", "HSE06 single point (130 atoms): 15 s on one H200.", "ωB97M-V single point (130 atoms): 21 s on one H200."]}